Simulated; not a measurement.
{"formula": "LaY3Rh4", "space_group": "R-3m", "property": "optical response and colour of a metal", "method": {"name": "r²SCAN", "program": "dft", "known_error": "In our tests on 21 metals, its reflectance near 633 nm missed the measured one by 4 percentage points in the median, but by 19 to 28 in copper, TiN and AuAl₂, and in an earlier test by 38 in VN."}, "notes": ["The spectrum is that of independent particles, without local fields or spin–orbit coupling. The free electrons' damping isn't calculated, but taken as 0.1 eV. The transitions between bands are smeared by 0.1 eV, and their lifetimes, which would smooth peaks and dips, are left out.", "A reflectance is a flat surface's at normal incidence, and the colour is that of its mirror reflection in daylight. They and ε are means over polarisations. The film is free-standing and has that mean ε, and the sunlight is AM1.5G. The sphere is far smaller than the wavelength, and a value for a range is a mean over photon energy. The dip is the lowest clear local minimum from 390 to 750 nm, and its place is only rough.", "r²SCAN misplaces the f levels of La, so the transitions from or to them are unreliable.", "The lowest plasmon is taken as the first energy at which ε₁ rises through zero with an ε₂ under 2, or under 5 if that zero is sharp. The strongest peak of energy loss can lie far higher. Over 8 eV ε₁ often grazes zero, so the plasmon can be many eV wide, and another zero could have counted. Its energy hasn't been tested against measurement."], "values": {"unscreened_plasma_energy_of_free_electrons_eV": 4.01, "least_unscreened_plasma_energy_over_polarisations_eV": 3.91, "polarisation_of_plasmon_and_onset": "none, as they are those of the mean ε", "lowest_plasmon_eV": 11.21, "interband_onset_eV": null, "reflectance_percent": {"450 nm": 40, "550 nm": 41, "633 nm": 51, "650 nm": 53}, "permittivity_at_633_nm": {"ε1": -3.2, "ε2": 11}, "dip_in_reflectance": {"wavelength_nm": 490, "reflectance_percent": 38}, "interband_ε2": {"0.5 eV": 79, "0.75 eV": 44, "1 eV": 30, "1.25 eV": 22, "1.5 eV": 17, "2 eV": 11, "3 eV": 11, "5 eV": 8.2}, "plasmonic_quality_−ε1/ε2_at_633_nm": 0.29, "colour_CIELAB": {"L*": 71, "a*": 7, "b*": 4, "C*": 8}, "sunlight_absorbed_by_an_opaque_piece_percent": 42, "daylight_through_a_10_nm_film_percent": 41, "width_of_hyperbolic_range_eV": 0.0, "absorption_of_a_small_sphere_in_water_um2_per_um3": {"400 to 700 nm": 20, "700 to 1350 nm": 6.5}, "mean_interband_ε2_from_800_to_2500_nm": 34}, "structure": {"cell": {"a": 4.886, "c": 24.044}, "sites": [["La", "3a", 0, 0, 0], ["Y", "3b", 0, 0, 0.5], ["Y", "6c", 0, 0, 0.2473], ["Rh", "6c", 0, 0, 0.1267], ["Rh", "6c", 0, 0, 0.377]], "relaxed_in": "r²SCAN", "starting_structure": "a calculated one from the Alexandria database"}, "ground_state": {"method": "r²SCAN", "program": "dft", "energy_above_hull_meV_per_atom": 60, "magnetic_order": "none"}, "notes_on_the_results": {"notes": ["The free electrons' plasma energy is 4.01 eV (4.1 across c and 3.9 along c). The mean ε₁ first rises through zero at 2.25 eV, but with an ε₂ of 9.5 that is too damped to count as a plasmon. The lowest zero that is sharp, or has little loss, is the plasmon at 11.21 eV.", "Up to 8 eV, the mean ε₂ of the transitions between bands has local peaks of 13 at 4.2 eV and 10 at 5.5 eV. It is already over 1 at 0.3 eV, the lowest energy that is looked at, so no onset is given. A clear window, in which it stays under 1 just above the plasmon, is looked for only where the plasmon lies under 5 eV.", "At 633 nm, depending on the polarisation, it reflects 48% across c and 55% along c, a contrast of 7 points.", "The absorption of a small sphere of it in water has no strong, clear peak between 0.5 and 5 eV, but rises to 61 μm² per μm³ by 5 eV. The sphere's plasmon needs ε₁ near −3.5 and a small ε₂.", "From 5.09 eV to 5.19 eV, ε₁ is negative for one polarisation and positive for another, and that is the widest of several such stretches. But to count as hyperbolic it has to be larger in size than ε₂ in both, and no such range is 0.05 eV wide. Within that stretch it comes nearest at 5.14 eV, where ε is −0.37 + 8.2i across c and 0.33 + 8.7i along c."]}, "run_times": {"this_property": ["r²SCAN single point with independent-particle optics (8 atoms, 392 k-points, 153 bands, k·p interpolation between the k-points): 2.0 min on 4 vCPUs (AMD EPYC)."]}}